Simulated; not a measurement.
{"material": "amorphous SiO₂/largely crystalline HfO₂ with an oxide layer of 75% Zr and 25% Ti", "family": "dipole layers between amorphous silica and largely crystalline hafnia", "design": {"dopant": "Zr", "codopant": "Ti", "share": 25}, "added_cations_1e14_per_cm2": {"Ti": 1.81, "Zr": 5.44}, "method": "Learned potentials made this structure. NEP89 quenched the two films, and PET-MAD relaxed them, and then, with every mass set to 25 u, melted the middle of the stack at 5000 K, held it at 3200 K for 4.5 ps, cooled it to 1400 K in 9 ps and then to 100 K, and relaxed it. r²SCAN at 500 eV (PAW, Γ point, dipole correction) then relaxed it for up to 12 steps, towards 0.12 eV/Å. Atoms tagged 0 stayed where the potentials put them, and those tagged 2 moved as one body. The undoped stacks' and crystalline oxides' values were calculated beforehand in the DFT code, with the same PAW files. A threshold shift is the vacuum step of a blank, which is the same stack with a layer of HfO₂, less this stack's.", "check_against_measurements": "This method missed its check: for six elements, differences between mean shifts were 0.32 V off, where 0.25 was allowed and predicting no change gives 0.44. That supports a large change's direction, and not its size. The other quantities are unchecked. Measured with Ti alone, in other stacks: about +0.25 V for 1 nm of its oxide (Maeng et al., Applied Physics Letters 96, 082905, 2010). No measured shift was compared for Zr.", "limits": "There is no silicon channel, gate metal or fixed charge, and the layer was put at the interface by hand. The potentials have no explicit long-range electrostatics. PET-MAD's energies favour large dipoles more than r²SCAN's do, so it probably exaggerates differences between layers. The slab's free faces can set its gap. The melt's height is fixed by an assumed volume for each oxide, which the added thickness mostly repeats.", "note": "This is one small glass. Its step scatters from glass to glass by 0.6 to 1.2 V, depending on the layer, so only the mean of many is a prediction. A state's shares are as the DFT code divides it among the atoms, and another division would give other shares.", "zero_of_the_shifts": "The blank only adds HfO₂ to HfO₂, which should shift nothing, yet its vacuum step lies 0.26 ± 0.05 V from that of the stack with no layer, for an unknown cause. So the zero of these shifts is unsure by about that much, and those from the blank were mostly more negative than the measured ones. This layer's mean shift is negative from the blank and positive from the stack with no layer, so the calculation doesn't show which way it moves a threshold.", "threshold_shift_of_all_cells_V": {"mean": -0.047, "standard_error": 0.061, "cells": 127, "mean_from_the_stack_with_no_layer": 0.218}, "r2SCAN": {"vacuum_step_hafnia_less_silica_eV": -1.577, "slab_gap_eV": 3.759, "highest_filled_state_shares": {"O": 0.95, "Si": 0.0, "Hf": 0.05, "Ti": 0.0, "Zr": 0.0}, "lowest_empty_state_shares": {"O": 0.21, "Si": 0.0, "Hf": 0.06, "Ti": 0.71, "Zr": 0.01}, "threshold_shift_V": -0.083, "largest_force_left_eV_per_angstrom": 0.052, "dopants": {"Ti": {"effective_coordination_number": 4.37, "oxygen_bond_angstrom": 1.854, "share_of_its_oxygens_on_Si": 0.1, "share_of_its_oxygens_on_Hf": 0.7}, "Zr": {"effective_coordination_number": 4.55, "oxygen_bond_angstrom": 2.02, "share_of_its_oxygens_on_Si": 0.41, "share_of_its_oxygens_on_Hf": 0.41}}, "Si_O_Si_bridges": 42, "oxygens_on_one_Si": 12, "O_O_bonds": 0}, "structure_from_the_learned_potentials": {"cell_angstrom": [10.5, 10.5, 29.0], "elements": "O O O O O O Si O O O O Si O Si O O O O O O Si Si O O O Si O O Si Si O O Si O O O Si Si O O O Si O Si O Si O O O O O Si Si Si O O Si Si O Si O Si O Si O O O Si O O O Si O Hf Hf O O Hf O Hf Hf O O Hf O O Hf O O O O O Hf Hf Hf O O O O O O Hf O Hf O O O Hf O Hf O Hf Hf Hf O O Hf O O O O O O Hf O O O O O O O O Hf O O O Hf Hf O O Hf Hf O O O O Ti O Zr O O Zr Zr O Ti O O O Zr O O O O Zr O Zr O O", "tags": "011100101001001010101011100101000010110010110100011001110010010011011101122211221122222221111111222122221222111221111121211112221121122121222111111111111111111111111111", "positions_angstrom": [[5.513, 0.102, 5.502], [9.659, 0.582, 9.726], [0.045, 6.482, 12.302], [6.361, 6.721, 10.111], [1.048, 9.253, 6.266], [4.401, 6.578, 8.39], [4.31, 3.562, 9.616], [0.268, 1.223, 5.461], [6.982, 2.372, 11.256], [9.171, 1.807, 7.447], [7.974, 6.078, 5.333], [7.005, 3.39, 12.511], [6.774, 4.021, 6.311], [9.333, 6.546, 8.075], [8.246, 10.287, 11.818], [2.059, 8.61, 8.58], [10.111, 8.711, 10.813], [5.366, 3.629, 8.393], [9.498, 6.476, 9.688], [2.837, 3.448, 8.953], [5.267, 7.585, 9.305], [8.251, 4.642, 6.112], [4.139, 4.867, 10.622], [8.157, 7.291, 11.808], [7.499, 4.806, 11.862], [6.03, 10.327, 8.516], [4.247, 4.987, 6.348], [6.265, 0.213, 10.027], [10.263, 1.562, 8.6], [2.628, 8.383, 10.082], [8.074, 7.434, 7.52], [4.642, 2.486, 6.094], [9.298, 1.867, 5.827], [9.106, 3.44, 5.39], [0.232, 0.397, 12.152], [2.879, 0.58, 6.001], [5.775, 1.32, 11.088], [2.742, 5.52, 11.229], [4.71, 0.629, 7.976], [7.489, 8.835, 5.406], [2.707, 0.844, 12.988], [4.408, 0.924, 6.386], [2.179, 6.879, 10.53], [1.801, 0.521, 11.725], [7.22, 0.104, 7.463], [2.089, 1.698, 16.582], [5.75, 8.758, 8.279], [9.016, 5.047, 7.501], [2.831, 7.26, 6.445], [1.886, 1.716, 10.664], [2.196, 9.59, 11.059], [1.318, 0.357, 6.382], [1.547, 7.996, 7.172], [1.607, 3.143, 9.981], [2.992, 5.895, 12.799], [1.607, 4.363, 11.055], [7.268, 7.373, 6.087], [4.265, 6.544, 6.768], [6.967, 2.322, 18.729], [5.257, 3.793, 6.78], [1.049, 0.831, 7.918], [6.89, 6.322, 11.609], [5.643, 7.14, 6.126], [7.098, 10.354, 5.851], [4.564, 2.232, 10.521], [4.24, 8.358, 10.286], [0.276, 7.023, 7.455], [9.659, 10.243, 11.102], [0.593, 1.324, 15.938], [0.201, 3.0, 9.214], [8.124, 0.929, 5.189], [9.629, 7.203, 11.147], [7.202, 4.682, 18.1], [0.451, 2.056, 23.38], [0.452, 7.311, 23.378], [5.704, 3.209, 23.802], [9.126, 8.364, 16.388], [6.47, 1.295, 16.858], [9.205, 8.461, 23.803], [9.202, 9.896, 22.274], [0.546, 0.517, 19.451], [9.265, 10.018, 20.12], [2.196, 8.459, 23.804], [7.451, 7.312, 23.383], [7.451, 0.807, 21.794], [3.951, 0.807, 21.792], [2.202, 4.645, 22.282], [5.702, 8.46, 23.811], [9.202, 6.018, 23.752], [5.606, 5.135, 20.039], [5.775, 10.345, 20.152], [3.511, 6.106, 15.404], [5.79, 8.891, 18.429], [2.177, 5.142, 16.724], [7.699, 0.826, 19.744], [7.333, 7.962, 19.44], [7.455, 3.533, 21.987], [3.952, 6.058, 21.796], [0.455, 6.05, 21.799], [9.048, 6.44, 18.311], [0.453, 3.524, 21.989], [3.951, 7.309, 23.383], [5.699, 0.769, 23.748], [2.2, 9.894, 22.273], [2.389, 3.238, 16.264], [0.451, 8.774, 21.98], [2.204, 6.016, 23.753], [5.703, 4.649, 22.277], [5.55, 3.589, 13.204], [3.94, 0.817, 19.538], [6.269, 7.932, 16.842], [5.701, 9.897, 22.279], [9.205, 4.647, 22.281], [7.5, 5.97, 19.64], [2.005, 6.452, 18.221], [9.138, 4.725, 20.118], [8.98, 3.601, 18.179], [2.116, 4.968, 20.231], [2.2, 3.206, 23.81], [4.318, 7.879, 19.205], [3.952, 3.532, 21.992], [0.127, 9.915, 17.833], [9.543, 1.963, 19.269], [3.705, 6.052, 19.559], [4.439, 2.658, 19.407], [9.2, 0.766, 23.747], [3.952, 8.78, 21.994], [0.451, 0.8, 21.795], [0.268, 4.42, 17.791], [7.573, 10.27, 18.011], [7.45, 6.059, 21.799], [7.225, 8.564, 14.09], [9.171, 8.462, 18.493], [9.202, 3.208, 23.807], [5.7, 6.018, 23.751], [1.051, 6.015, 15.168], [7.452, 2.063, 23.376], [0.412, 5.926, 19.454], [7.451, 8.781, 21.992], [2.2, 0.764, 23.745], [3.95, 2.059, 23.378], [10.418, 9.776, 15.797], [2.266, 10.264, 20.167], [0.166, 7.841, 19.603], [5.521, 0.529, 12.505], [4.932, 0.215, 17.82], [5.44, 3.769, 18.303], [7.945, 2.572, 13.574], [4.092, 0.152, 14.2], [5.715, 6.531, 12.678], [3.887, 8.729, 14.105], [2.459, 7.359, 14.208], [7.345, 10.383, 13.541], [9.06, 0.278, 14.66], [10.329, 5.472, 13.886], [5.393, 2.911, 16.716], [6.026, 0.528, 15.081], [0.07, 3.674, 13.922], [9.502, 2.308, 14.816], [8.855, 5.821, 14.689], [2.072, 1.388, 18.216], [3.115, 0.719, 15.82], [1.151, 8.779, 14.722], [4.958, 5.307, 14.035], [6.308, 5.63, 15.296], [7.519, 7.216, 15.481], [8.427, 2.52, 16.504], [4.045, 4.953, 17.884]]}, "structure_after_r2SCAN": {"cell_angstrom": [10.5, 10.5, 29.0], "elements": "O O O O O O Si O O O O Si O Si O O O O O O Si Si O O O Si O O Si Si O O Si O O O Si Si O O O Si O Si O Si O O O O O Si Si Si O O Si Si O Si O Si O Si O O O Si O O O Si O Hf Hf O O Hf O Hf Hf O O Hf O O Hf O O O O O Hf Hf Hf O O O O O O Hf O Hf O O O Hf O Hf O Hf Hf Hf O O Hf O O O O O O Hf O O O O O O O O Hf O O O Hf Hf O O Hf Hf O O O O Ti O Zr O O Zr Zr O Ti O O O Zr O O O O Zr O Zr O O", "tags": "011100101001001010101011100101000010110010110100011001110010010011011101122211221122222221111111222122221222111221111121211112221121122121222111111111111111111111111111", "positions_angstrom": [[5.513, 0.102, 5.502], [9.607, 0.637, 9.729], [0.051, 6.658, 12.288], [6.36, 6.748, 10.112], [1.048, 9.253, 6.266], [4.401, 6.578, 8.39], [4.306, 3.582, 9.614], [0.268, 1.223, 5.461], [6.948, 2.493, 11.251], [9.171, 1.807, 7.447], [7.974, 6.078, 5.333], [6.978, 3.503, 12.517], [6.774, 4.021, 6.311], [9.333, 6.546, 8.075], [8.236, 10.392, 11.856], [2.059, 8.61, 8.58], [10.055, 8.79, 10.741], [5.366, 3.629, 8.393], [9.478, 6.504, 9.693], [2.837, 3.448, 8.953], [5.258, 7.592, 9.302], [8.251, 4.642, 6.112], [4.148, 4.886, 10.626], [8.14, 7.391, 11.809], [7.499, 4.911, 11.884], [6.03, 10.327, 8.516], [4.247, 4.987, 6.348], [6.27, 0.259, 10.025], [10.263, 1.562, 8.6], [2.618, 8.364, 10.08], [8.074, 7.434, 7.52], [4.642, 2.486, 6.094], [9.298, 1.867, 5.827], [9.106, 3.44, 5.39], [0.243, 0.415, 12.132], [2.879, 0.58, 6.001], [5.79, 1.385, 11.074], [2.751, 5.525, 11.247], [4.71, 0.629, 7.976], [7.489, 8.835, 5.406], [2.71, 0.914, 12.942], [4.408, 0.924, 6.386], [2.176, 6.85, 10.49], [1.806, 0.514, 11.698], [7.22, 0.104, 7.463], [2.091, 2.083, 16.528], [5.75, 8.758, 8.279], [9.016, 5.047, 7.501], [2.831, 7.26, 6.445], [1.889, 1.667, 10.591], [2.184, 9.538, 11.109], [1.318, 0.357, 6.382], [1.547, 7.996, 7.172], [1.614, 3.132, 9.982], [3.004, 5.989, 12.795], [1.644, 4.33, 11.091], [7.268, 7.373, 6.087], [4.265, 6.544, 6.768], [6.937, 2.786, 18.713], [5.257, 3.793, 6.78], [1.049, 0.831, 7.918], [6.877, 6.413, 11.625], [5.643, 7.14, 6.126], [7.098, 10.354, 5.851], [4.549, 2.256, 10.524], [4.23, 8.363, 10.282], [0.276, 7.023, 7.455], [9.629, 10.31, 11.103], [0.608, 1.661, 15.892], [0.207, 3.004, 9.216], [8.124, 0.929, 5.189], [9.597, 7.293, 11.117], [7.148, 5.145, 18.077], [0.407, 2.567, 23.371], [0.408, 7.822, 23.369], [5.66, 3.72, 23.792], [9.138, 8.741, 16.38], [6.442, 1.72, 16.823], [9.161, 8.971, 23.794], [9.158, 10.407, 22.265], [0.503, 0.971, 19.418], [9.219, 10.49, 20.107], [2.152, 8.969, 23.795], [7.407, 7.823, 23.374], [7.407, 1.317, 21.784], [3.907, 1.317, 21.782], [2.158, 5.156, 22.272], [5.658, 8.971, 23.801], [9.158, 6.529, 23.742], [5.563, 5.596, 20.032], [5.731, 10.813, 20.138], [3.487, 6.416, 15.376], [5.738, 9.335, 18.412], [2.138, 5.532, 16.725], [7.652, 1.284, 19.731], [7.273, 8.433, 19.455], [7.411, 4.044, 21.978], [3.908, 6.569, 21.787], [0.411, 6.56, 21.789], [8.962, 6.9, 18.275], [0.409, 4.034, 21.98], [3.907, 7.82, 23.373], [5.655, 1.279, 23.739], [2.156, 10.404, 22.264], [2.353, 3.634, 16.226], [0.407, 9.284, 21.971], [2.16, 6.527, 23.744], [5.659, 5.16, 22.268], [5.564, 3.744, 13.276], [3.901, 1.278, 19.52], [6.272, 8.292, 16.896], [5.657, 10.408, 22.27], [9.161, 5.158, 22.271], [7.438, 6.444, 19.63], [1.959, 6.889, 18.197], [9.081, 5.201, 20.097], [8.921, 4.043, 18.177], [2.066, 5.444, 20.22], [2.156, 3.716, 23.8], [4.272, 8.327, 19.191], [3.908, 4.042, 21.983], [0.08, 10.349, 17.821], [9.496, 2.415, 19.253], [3.664, 6.498, 19.548], [4.401, 3.109, 19.383], [9.156, 1.277, 23.738], [3.908, 9.291, 21.984], [0.407, 1.31, 21.786], [0.206, 4.862, 17.777], [7.529, 10.718, 17.999], [7.406, 6.57, 21.79], [7.228, 8.795, 14.154], [9.096, 8.928, 18.466], [9.158, 3.719, 23.797], [5.656, 6.529, 23.742], [1.038, 6.321, 15.125], [7.408, 2.573, 23.367], [0.362, 6.391, 19.428], [7.407, 9.291, 21.983], [2.156, 1.274, 23.736], [3.906, 2.569, 23.368], [10.483, 10.08, 15.789], [2.216, 10.753, 20.163], [0.091, 8.298, 19.574], [5.547, 0.659, 12.524], [4.903, 0.663, 17.801], [5.412, 4.21, 18.268], [7.933, 2.68, 13.56], [4.112, 0.379, 14.203], [5.703, 6.645, 12.688], [3.911, 8.957, 14.144], [2.461, 7.613, 14.118], [7.385, 10.614, 13.594], [9.099, 0.552, 14.684], [10.292, 5.73, 13.906], [5.37, 3.342, 16.679], [6.042, 0.817, 15.103], [0.035, 3.94, 13.919], [9.483, 2.598, 14.846], [8.831, 6.075, 14.754], [2.048, 1.798, 18.164], [3.128, 1.106, 15.773], [1.19, 9.039, 14.719], [4.939, 5.482, 14.087], [6.262, 5.943, 15.342], [7.516, 7.484, 15.573], [8.395, 2.913, 16.503], [3.995, 5.376, 17.881]]}, "run_times": ["melt and quench of 2 cells with the learned potential PET-MAD, 64 runs (168 atoms): 2,771 to 4,837 s each on 4 vCPUs (AMD EPYC, Intel Xeon).", "r²SCAN relaxation, 128 runs (168 atoms): 106 to 725 s each on 16 vCPUs (AMD EPYC, Intel Xeon).", "HSE06 single point, 4 runs (168 atoms): 511 to 561 s each on 16 vCPUs (AMD EPYC)."]}